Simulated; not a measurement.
{"formula": "Fr3WH7", "space_group": "Fmm2", "property": "band gap and magnetic moments under pressure", "method": {"name": "r²SCAN, from cells of slightly less and more volume with the shape and atoms relaxed, at 0 K", "program": "dft", "known_error": "In our tests of r²SCAN on nine mostly stiff crystals without moments, the gap's dE/d ln V was on average 1.0 eV from the measured one and its dE/dP 7 meV per GPa, though a soft crystal's error per GPa can be many times that, and those tests say nothing of a magnet's slopes."}, "notes": ["The slopes leave out spin–orbit coupling, which can change them.", "The remaining notes are on the crystal's structure and ground state.", "Nearly all the compounds of Fr from which the hull is built are copies of like elements' compounds, so a missing competing phase is likelier than usual.", "The magnetic orders were compared without spin–orbit coupling, which is strong on W, and can change which is lowest.", "r²SCAN can choose the wrong magnetic order, or give one to a crystal that really has none."], "caution": "Some of these results are doubtful; see the notes after them.", "values": {"gap_slope_with_pressure_meV_per_GPa": -10.1, "gap_slope_with_log_volume_eV": 0.21, "least_direct_gap_slope_with_log_volume_eV": -0.15, "log_moment_slope_with_log_volume": 0.07, "hydrostatic_bulk_modulus_GPa": 20.4}, "structure": {"cell": {"a": 9.502, "b": 10.028, "c": 9.269}, "sites": [["Fr", "4a", 0, 0, 0], ["Fr", "8b", 0.25, 0.25, 0.2373], ["W", "4a", 0, 0, 0.4812], ["H", "4a", 0, 0, 0.677], ["H", "8c", 0, 0.1859, 0.4812], ["H", "8d", 0.1074, 0, 0.3239], ["H", "8d", 0.182, 0, 0.5367]], "relaxed_in": "r²SCAN", "starting_structure": "a guess, made by putting other elements into another crystal's structure, with its cell estimated from like compounds, by learned potentials and a fit to DFT's volumes"}, "ground_state": {"method": "r²SCAN", "program": "dft", "energy_above_hull_meV_per_atom": 0, "band_gap_eV": 1.66, "band_gap_with_spin_orbit_eV": 1.65, "magnetic_order": "antiferromagnetic"}, "notes_on_the_results": {"notes": ["With 2% less and more volume (steps of 0.02 in ln V), and the shape and atoms relaxed, in the same magnetic order, the pressure changes by +0.43 and −0.39 GPa, which is a bulk modulus of 20.4 GPa. Each 1% of volume changes a by 0.39%, b by 0.26% and c by 0.35%.", "The r²SCAN gap changes by −5 meV when squeezed and by +3 meV when stretched, so dE/d ln V is 0.21 eV and dE/dP is −10.1 meV per GPa.", "The least direct gap changes by +3 meV when squeezed and by −3 meV when stretched, so its dE/d ln V is −0.15 eV and its dE/dP is 7.4 meV per GPa.", "The integral of the spin density's size, which is 0.21 μB per atom, changes by −0.13% when squeezed and by +0.13% when stretched, so d ln m/d ln V is 0.07.", "A slope of under 1 eV in the volume is within the method's error, so even its sign is unsure.", "The remaining notes are on the crystal's structure and ground state.", "Without a U, the gap in r²SCAN of a compound with moments on an open d shell can be several times too narrow."]}, "run_times": {"this_property": ["r²SCAN relaxation in a fixed cell, 6 runs (22 atoms, 108 k-points, spin-polarised): from 26 s (1 step) to 1.8 min (3 steps) on 16 vCPUs, summing to 7.2 min.", "r²SCAN single point with band energies, 3 runs (22 atoms, 108 k-points, spin-polarised): from 32 s to 74 s (both of those: bands at 51 k-points) on 16 vCPUs, summing to 2.8 min.", "Together these used 2.6 vCPU-hours."]}}